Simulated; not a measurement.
{"series": "Permittivity and gap: rock-salt MgO with n times 1 Be for Mg, with its cations in a quasi-random order, as a (001) film clamped to the lattice of VN", "what_changes": "the share", "about": "These values are gathered from the members' own records, and the series may have further members that aren't given here. A pair of members is compared in the methods that have both. The methods disagree on it if two put it in opposite orders, each by more than any stated margin, and it's otherwise too close to tell if one is within that margin. Signs are counted likewise. A percentage is null where the mean size is within the margin. Agreement between methods doesn't show that they're right.", "quantities": [{"quantity": "1000 over the static permittivity normal to the film", "methods_and_checks": [{"for": ["n = 0"], "about": "DFT in VASP at 0 K, in small ordered cells, from structures that the learned potential PET-MAD proposed. Each functional has its own relaxations. Of the checks against measurements that bear on such cells, r²SCAN+rVV10 passed 2 and missed 1, as the members' records say. Measured films of about Mg₁₃Be₃O₁₆ have a permittivity of 18 (Lee and others), nearly twice MgO's, which this method misses: r²SCAN+rVV10 gives about 9.6, against MgO's 9.5."}, {"for": ["n = 1 in 16 formula units, Mg₁₅BeO₁₆", "n = 2 in 16 formula units, Mg₁₄Be₂O₁₆", "n = 4 in 16 formula units, Mg₁₂Be₄O₁₆"], "about": "DFT in VASP at 0 K, in small ordered cells, from structures that the learned potential PET-MAD proposed. Each functional has its own relaxations. Of the checks against measurements that bear on such cells, r²SCAN+rVV10 passed 2 and missed 2, as the members' records say. It missed the check of changes with doping and alloying. A doped cell is one arrangement in one shape of cell, either of which can decide the sign of a change. Measured films of about Mg₁₃Be₃O₁₆ have a permittivity of 18 (Lee and others), nearly twice MgO's, which this method misses: r²SCAN+rVV10 gives about 9.6, against MgO's 9.5."}], "members": [{"member": "n = 0", "r²SCAN+rVV10": 83.6, "PBEsol": 64.7, "LDA": 76.7}, {"member": "n = 1 in 16 formula units, Mg₁₅BeO₁₆", "note": "By formal charges, its ions' shifts give a polarisation in µC/cm² of 10.1 in r²SCAN+rVV10, 9.1 in PBEsol and 8.6 in the LDA.", "r²SCAN+rVV10": 85.3, "PBEsol": 68.8, "LDA": 78.8}, {"member": "n = 2 in 16 formula units, Mg₁₄Be₂O₁₆", "note": "By formal charges, its ions' shifts give a polarisation in µC/cm² of 19.2 in r²SCAN+rVV10, 18.5 in PBEsol and 17.8 in the LDA.", "r²SCAN+rVV10": 91.4, "PBEsol": 75.8, "LDA": 85.6}, {"member": "n = 4 in 16 formula units, Mg₁₂Be₄O₁₆", "note": "As the cell repeats, its added Be atoms form endless rows of sites under 4 Å apart. By formal charges, its ions' shifts give a polarisation in µC/cm² of 50.8 in r²SCAN+rVV10, 48.5 in PBEsol and 47.4 in the LDA. Since the film keeps the shear of its dopants' order, lengths in its plane differ by up to 1.5% in r²SCAN+rVV10 from those of an unsheared film on that electrode, whose permittivity could differ by tens of percent. Its own record lists a doubt.", "r²SCAN+rVV10": 89.1, "PBEsol": 75.3, "LDA": 85.8}], "agreement": {"margin": 0.7, "all methods": {"on_each_member's_sign": {"agree": 4, "disagree": 0}, "on_each_pair's_order": {"agree": 5, "disagree": 0, "too_close_to_tell": 1}}, "PBEsol against r²SCAN+rVV10": {"on_each_member's_sign": {"agree": 4, "disagree": 0}, "on_each_pair's_order": {"agree": 5, "disagree": 0, "too_close_to_tell": 1}, "mean_difference": -16.2, "mean_absolute_difference_as_percent_of_the_mean_size": 18.5, "mean_absolute_difference_in_changes_between_members_as_percent_of_their_mean_size": 59.6}, "LDA against r²SCAN+rVV10": {"on_each_member's_sign": {"agree": 4, "disagree": 0}, "on_each_pair's_order": {"agree": 5, "disagree": 0, "too_close_to_tell": 1}, "mean_difference": -5.62, "mean_absolute_difference_as_percent_of_the_mean_size": 6.4, "mean_absolute_difference_in_changes_between_members_as_percent_of_their_mean_size": 42.3}}}, {"quantity": "1000 over the mean static permittivity", "methods_and_checks": [{"for": ["n = 0"], "about": "DFT in VASP at 0 K, in small ordered cells, from structures that the learned potential PET-MAD proposed. Each functional has its own relaxations. Of the checks against measurements that bear on such cells, r²SCAN+rVV10 passed 2 and missed 1, as the members' records say. Measured films of about Mg₁₃Be₃O₁₆ have a permittivity of 18 (Lee and others), nearly twice MgO's, which this method misses: r²SCAN+rVV10 gives about 9.6, against MgO's 9.5."}, {"for": ["n = 1 in 16 formula units, Mg₁₅BeO₁₆", "n = 2 in 16 formula units, Mg₁₄Be₂O₁₆", "n = 4 in 16 formula units, Mg₁₂Be₄O₁₆"], "about": "DFT in VASP at 0 K, in small ordered cells, from structures that the learned potential PET-MAD proposed. Each functional has its own relaxations. Of the checks against measurements that bear on such cells, r²SCAN+rVV10 passed 2 and missed 2, as the members' records say. It missed the check of changes with doping and alloying. A doped cell is one arrangement in one shape of cell, either of which can decide the sign of a change. Measured films of about Mg₁₃Be₃O₁₆ have a permittivity of 18 (Lee and others), nearly twice MgO's, which this method misses: r²SCAN+rVV10 gives about 9.6, against MgO's 9.5."}], "members": [{"member": "n = 0", "r²SCAN+rVV10": 109.9, "PBEsol": 99.2, "LDA": 109.1}, {"member": "n = 1 in 16 formula units, Mg₁₅BeO₁₆", "note": "By formal charges, its ions' shifts give a polarisation in µC/cm² of 10.1 in r²SCAN+rVV10, 9.1 in PBEsol and 8.6 in the LDA.", "r²SCAN+rVV10": 100.5, "PBEsol": 82.8, "LDA": 88.8}, {"member": "n = 2 in 16 formula units, Mg₁₄Be₂O₁₆", "note": "By formal charges, its ions' shifts give a polarisation in µC/cm² of 19.2 in r²SCAN+rVV10, 18.5 in PBEsol and 17.8 in the LDA.", "r²SCAN+rVV10": 102.9, "PBEsol": 90.8, "LDA": 96.0}, {"member": "n = 4 in 16 formula units, Mg₁₂Be₄O₁₆", "note": "As the cell repeats, its added Be atoms form endless rows of sites under 4 Å apart. By formal charges, its ions' shifts give a polarisation in µC/cm² of 50.8 in r²SCAN+rVV10, 48.5 in PBEsol and 47.4 in the LDA. Since the film keeps the shear of its dopants' order, lengths in its plane differ by up to 1.5% in r²SCAN+rVV10 from those of an unsheared film on that electrode, whose permittivity could differ by tens of percent. Its own record lists a doubt.", "r²SCAN+rVV10": 103.4, "PBEsol": 92.7, "LDA": 97.8}], "agreement": {"margin": 0.8, "all methods": {"on_each_member's_sign": {"agree": 4, "disagree": 0}, "on_each_pair's_order": {"agree": 5, "disagree": 0, "too_close_to_tell": 1}}, "PBEsol against r²SCAN+rVV10": {"on_each_member's_sign": {"agree": 4, "disagree": 0}, "on_each_pair's_order": {"agree": 5, "disagree": 0, "too_close_to_tell": 1}, "mean_difference": -12.8, "mean_absolute_difference_as_percent_of_the_mean_size": 12.3, "mean_absolute_difference_in_changes_between_members_as_percent_of_their_mean_size": 78.0}, "LDA against r²SCAN+rVV10": {"on_each_member's_sign": {"agree": 4, "disagree": 0}, "on_each_pair's_order": {"agree": 5, "disagree": 0, "too_close_to_tell": 1}, "mean_difference": -6.25, "mean_absolute_difference_as_percent_of_the_mean_size": 6.0, "mean_absolute_difference_in_changes_between_members_as_percent_of_their_mean_size": 118.5}}}, {"quantity": "the permittivity between fields of ±1 MV/cm normal to the film", "methods_and_checks": [{"for": ["n = 0"], "about": "DFT in VASP at 0 K, in small ordered cells, from structures that the learned potential PET-MAD proposed. Each functional has its own relaxations. For such cells it has no check against measurements."}, {"for": ["n = 1 in 16 formula units, Mg₁₅BeO₁₆", "n = 2 in 16 formula units, Mg₁₄Be₂O₁₆", "n = 4 in 16 formula units, Mg₁₂Be₄O₁₆"], "about": "DFT in VASP at 0 K, in small ordered cells, from structures that the learned potential PET-MAD proposed. Each functional has its own relaxations. For such cells it has no check against measurements. A doped cell is one arrangement in one shape of cell, either of which can decide the sign of a change."}], "members": [{"member": "n = 0", "r²SCAN+rVV10": 12.0, "PBEsol": 15.4, "LDA": 13.1}, {"member": "n = 1 in 16 formula units, Mg₁₅BeO₁₆", "r²SCAN+rVV10": 11.7, "PBEsol": 14.5, "LDA": 12.7}, {"member": "n = 2 in 16 formula units, Mg₁₄Be₂O₁₆", "r²SCAN+rVV10": 10.9, "PBEsol": 13.2, "LDA": 11.7}, {"member": "n = 4 in 16 formula units, Mg₁₂Be₄O₁₆", "note": "As the cell repeats, its added Be atoms form endless rows of sites under 4 Å apart. Since the film keeps the shear of its dopants' order, lengths in its plane differ by up to 1.5% in r²SCAN+rVV10 from those of an unsheared film on that electrode, whose permittivity could differ by tens of percent. Its own record lists a doubt.", "r²SCAN+rVV10": 11.2, "PBEsol": 13.3, "LDA": 11.7}], "agreement": {"margin": 0.4, "all methods": {"on_each_member's_sign": {"agree": 4, "disagree": 0}, "on_each_pair's_order": {"agree": 4, "disagree": 0, "too_close_to_tell": 2}}, "PBEsol against r²SCAN+rVV10": {"on_each_member's_sign": {"agree": 4, "disagree": 0}, "on_each_pair's_order": {"agree": 4, "disagree": 0, "too_close_to_tell": 2}, "mean_difference": 2.65, "mean_absolute_difference_as_percent_of_the_mean_size": 23.1, "mean_absolute_difference_in_changes_between_members_as_percent_of_their_mean_size": 115.8}, "LDA against r²SCAN+rVV10": {"on_each_member's_sign": {"agree": 4, "disagree": 0}, "on_each_pair's_order": {"agree": 4, "disagree": 0, "too_close_to_tell": 2}, "mean_difference": 0.85, "mean_absolute_difference_as_percent_of_the_mean_size": 7.4, "mean_absolute_difference_in_changes_between_members_as_percent_of_their_mean_size": 52.6}}}, {"quantity": "the gap, in eV", "methods_and_checks": [{"for": ["n = 0"], "about": "DFT in VASP at 0 K, in small ordered cells, from structures that the learned potential PET-MAD proposed. Each functional has its own relaxations, but for the hybrids and any G₀W₀, which are on the r²SCAN+rVV10 structures. Of the checks against measurements that bear on such cells, HSE06 passed 1 and missed none, as the members' records say."}, {"for": ["n = 1 in 16 formula units, Mg₁₅BeO₁₆", "n = 2 in 16 formula units, Mg₁₄Be₂O₁₆", "n = 4 in 16 formula units, Mg₁₂Be₄O₁₆"], "about": "DFT in VASP at 0 K, in small ordered cells, from structures that the learned potential PET-MAD proposed. Each functional has its own relaxations, but for the hybrids and any G₀W₀, which are on the r²SCAN+rVV10 structures. Of the checks against measurements that bear on such cells, HSE06 passed 1 and missed none, as the members' records say. A doped cell is one arrangement in one shape of cell, either of which can decide the sign of a change."}], "members": [{"member": "n = 0", "r²SCAN+rVV10": 6.02, "PBEsol": 5.0, "LDA": 5.39, "HSE06": 6.93, "dielectric-dependent hybrid": 8.42}, {"member": "n = 1 in 16 formula units, Mg₁₅BeO₁₆", "r²SCAN+rVV10": 5.85, "PBEsol": 4.89, "LDA": 5.26, "HSE06": 6.78, "dielectric-dependent hybrid": 8.22}, {"member": "n = 2 in 16 formula units, Mg₁₄Be₂O₁₆", "r²SCAN+rVV10": 5.73, "PBEsol": 4.81, "LDA": 5.17, "HSE06": 6.67, "dielectric-dependent hybrid": 8.09}, {"member": "n = 4 in 16 formula units, Mg₁₂Be₄O₁₆", "note": "As the cell repeats, its added Be atoms form endless rows of sites under 4 Å apart. Since the film keeps the shear of its dopants' order, lengths in its plane differ by up to 1.5% in r²SCAN+rVV10 from those of an unsheared film on that electrode, whose permittivity could differ by tens of percent. Its own record lists a doubt.", "r²SCAN+rVV10": 5.63, "PBEsol": 4.67, "LDA": 5.0, "HSE06": 6.61, "dielectric-dependent hybrid": 8.03}], "agreement": {"margin": 0.02, "all methods": {"on_each_member's_sign": {"agree": 4, "disagree": 0}, "on_each_pair's_order": {"agree": 6, "disagree": 0}}, "PBEsol against r²SCAN+rVV10": {"on_each_member's_sign": {"agree": 4, "disagree": 0}, "on_each_pair's_order": {"agree": 6, "disagree": 0}, "mean_difference": -0.965, "mean_absolute_difference_as_percent_of_the_mean_size": 16.6, "mean_absolute_difference_in_changes_between_members_as_percent_of_their_mean_size": 23.3}, "LDA against r²SCAN+rVV10": {"on_each_member's_sign": {"agree": 4, "disagree": 0}, "on_each_pair's_order": {"agree": 6, "disagree": 0}, "mean_difference": -0.603, "mean_absolute_difference_as_percent_of_the_mean_size": 10.4, "mean_absolute_difference_in_changes_between_members_as_percent_of_their_mean_size": 19.4}, "HSE06 against r²SCAN+rVV10": {"on_each_member's_sign": {"agree": 4, "disagree": 0}, "on_each_pair's_order": {"agree": 6, "disagree": 0}, "mean_difference": 0.94, "mean_absolute_difference_as_percent_of_the_mean_size": 16.2, "mean_absolute_difference_in_changes_between_members_as_percent_of_their_mean_size": 17.1}, "dielectric-dependent hybrid against r²SCAN+rVV10": {"on_each_member's_sign": {"agree": 4, "disagree": 0}, "on_each_pair's_order": {"agree": 6, "disagree": 0}, "mean_difference": 2.38, "mean_absolute_difference_as_percent_of_the_mean_size": 41.0, "mean_absolute_difference_in_changes_between_members_as_percent_of_their_mean_size": 11.6}}}]}